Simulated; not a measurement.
{"formula": "LaMgSi", "space_group": "I4/mmm", "property": "relaxed structure and formation energy", "method": {"name": "r²SCAN", "program": "dft", "known_error": "On alloys and other crystals with few anions or none in our tests, it missed measured formation enthalpies by 0.05 eV per atom and volumes by 1.5% on average. Its competing phases and elements may have used any of our builds. Put on one zero, their energies agreed within 0.13 meV per atom in nine of ten, but about one magnetic run in fifty ended in another state."}, "notes": ["A learned potential took the relaxation's first steps, and DFT finished it. No distortion of lower symmetry was looked for, except any that an order of spins or orbitals brings, so the crystal may be unstable against one.", "The hull is built from a list of measured and predicted phases of these elements, in the same method. Most of those were relaxed by a learned potential and then loosely by DFT, which in a few left the potential's cell as it was.", "The states at the Fermi level are averaged over about 0.1 eV.", "The formation energy is relative to double hcp La, hcp Mg and diamond Si.", "Our list of phases has no other structure of this formula, so none was compared."], "values": {"formation_energy_eV_per_atom": -0.58, "energy_above_hull_meV_per_atom": 24, "cohesive_energy_eV_per_atom": 4.02, "band_gap_eV": 0.0, "states_at_fermi_level_per_eV_per_atom": 0.41, "unenhanced_sommerfeld_coefficient_mJ_per_K2_per_mol_of_atoms": 0.96, "density_g_per_cm3": 4.25, "volume_Å3_per_atom": 24.9, "magnetic_order": "none", "dimensions_of_bonding": 3, "is_polar": false, "nearest_neighbours_Å": {"Mg–Si": 2.95, "La–Si": 3.13}, "neighbours": {"La": "5 Si (4 at 3.13 and 1 at 3.30 Å), 4 Mg at 3.44 Å and 4 La at 4.04 Å", "Mg": "4 Si at 2.95 Å, 4 Mg at 3.06 Å and 4 La at 3.44 Å", "Si": "4 Mg at 2.95 Å and 5 La (4 at 3.13 and 1 at 3.30 Å)"}, "lowest_mixture_of_other_formulas": [{"formula": "La2MgSi2", "space_group": "P4/mbm", "share_of_atoms": 0.833, "formation_energy_eV_per_atom": -0.724, "structure_is_from": "the Materials Project"}, {"formula": "Mg", "share_of_atoms": 0.167}], "energy_above_that_mixture_meV_per_atom": 24}, "structure": {"cell": {"a": 4.326, "c": 15.969}, "sites": [["La", "4e", 0, 0, 0.1675], ["Mg", "4c", 0, 0.5, 0], ["Si", "4e", 0, 0, 0.3742]], "relaxed_in": "r²SCAN", "before_relaxation": {"source": "a calculated one from the Alexandria database", "space_group": "I4/mmm", "cell": {"a": 4.322, "c": 15.884}, "sites": [["La", "4e", 0, 0, 0.1686], ["Mg", "4c", 0, 0.5, 0], ["Si", "4e", 0, 0, 0.3737]]}}, "notes_on_the_results": {"notes": ["The relaxed crystal is itself among the listed phases, one from Alexandria.", "No lower state came from starting with parallel or opposed spins."]}, "run_times": {"relaxation_and_ground_state": ["The learned potential PET-MAD, first guess at the structure, which DFT may not use (6 atoms): 12 s on 4 vCPUs (AMD EPYC).", "r²SCAN single point, 12 runs: from 7 s (6 atoms, 243 k-points, light settings) to 19 s (12 atoms, 128 k-points, spin-polarised, light settings) on 4 vCPUs (AMD EPYC), summing to 2.5 min.", "r²SCAN relaxation (6 atoms, 243 k-points, 6 steps): 12 s on 4 vCPUs (AMD EPYC).", "r²SCAN single point with band energies (6 atoms, 400 k-points, bands at 172 k-points): 16 s on 4 vCPUs (AMD EPYC).", "Together these used 13 vCPU-minutes."]}}